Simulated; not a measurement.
{"formula": "AlSbTe3", "space_group": "P2_1/m", "property": "band gap under pressure", "method": {"name": "r²SCAN+rVV10, from cells of slightly less and more volume with the shape and atoms relaxed, at 0 K", "program": "dft", "known_error": "In our tests of r²SCAN on nine mostly stiff crystals without moments, the gap's dE/d ln V was on average 1.0 eV from the measured one and its dE/dP 7 meV per GPa, though a soft crystal's error per GPa can be many times that."}, "notes": ["Its molecules, chains or layers are only weakly bound to one another, so the modulus, and any slope per GPa, is rough.", "The remaining notes are on the crystal's structure and ground state.", "Without spin–orbit coupling, a narrow gap in r²SCAN+rVV10 of a compound of Sb, Te, Hg or Tl can be too wide as well as too narrow."], "caution": "Some of these results are doubtful; see the notes after them.", "values": {"gap_slope_with_pressure_meV_per_GPa": -48.9, "gap_slope_with_log_volume_eV": 0.95, "least_direct_gap_slope_with_log_volume_eV": -1.08, "hydrostatic_bulk_modulus_GPa": 19.4}, "structure": {"cell": {"a": 8.065, "b": 4.054, "c": 10.854, "beta": 92.08}, "sites": [["Al", "2e", 0.046, 0.25, 0.3838], ["Sb", "2e", 0.2884, 0.25, 0.9284], ["Te", "2e", 0.4933, 0.25, 0.1766], ["Te", "2e", 0.7756, 0.25, 0.521], ["Te", "2e", 0.9976, 0.25, 0.1515]], "relaxed_in": "r²SCAN+rVV10", "starting_structure": "a calculated one from the Alexandria database"}, "ground_state": {"method": "r²SCAN+rVV10", "program": "dft", "energy_above_hull_meV_per_atom": 113, "band_gap_eV": 0.07, "band_gap_with_spin_orbit_eV": 0.0, "magnetic_order": "none"}, "notes_on_the_results": {"notes": ["With 1% less and more volume (steps of 0.01 in ln V), and the shape and atoms relaxed, the pressure changes by +0.20 and −0.19 GPa, which is a bulk modulus of 19.4 GPa. Each 1% of volume changes a by 0.43%, b by 0.19% and c by 0.39%, and the angles too.", "The r²SCAN+rVV10 gap changes by −10 meV when squeezed and by +9 meV when stretched, so dE/d ln V is 0.95 eV and dE/dP is −48.9 meV per GPa.", "The least direct gap changes by +11 meV when squeezed and by −11 meV when stretched, so its dE/d ln V is −1.08 eV and its dE/dP is 55.7 meV per GPa.", "In this method a strain lowers the structure's energy, so it is mechanically unstable, and these results are for it with its symmetry kept.", "A slope of under 1 eV in the volume is within the method's error, so even its sign is unsure.", "Spin–orbit coupling closes the gap in r²SCAN+rVV10, so these values, which leave it out, may be far off.", "The remaining notes are on the crystal's structure and ground state.", "Spin–orbit coupling takes the ground state's density of states at the Fermi level from 0.00 to 0.05 per eV per atom."]}, "run_times": {"this_property": ["r²SCAN+rVV10 relaxation in a fixed cell, 9 runs (10 atoms, 120 k-points): from 8 s (1 step) to 24 s (6 steps) on 16 vCPUs (AMD EPYC), summing to 2.2 min.", "r²SCAN+rVV10 single point with band energies, 3 runs (10 atoms, 72 k-points, bands at 123 k-points): 14 to 15 s each on 16 vCPUs (AMD EPYC), summing to 43 s.", "Together these used 47 vCPU-minutes."]}}